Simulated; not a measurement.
{"title": "Co-reactant's ligand exchange, on hydroxylated α-Al₂O₃(0001), with 15.3 bridging OH per nm²: first AlMe₂(OiPr) monomer binds at O–H and loses Me as CH₄; and in this step H₂O replaces the grafted group's Me with OH, releasing CH₄", "sort": "co-reactant's ligand exchange", "process": "Steps of this sort occur in a co-reactant's half-cycle of atomic layer deposition. These molecules and this surface are one of many combinations that were calculated for comparison, and need not be a working process.", "equation": "O–AlMe(OiPr)* + H₂O → O–Al(OH)(OiPr)* + CH₄", "notation": "A star marks what is bound to the surface. The atoms before a grafted atom count the surface's hydrogens that its ligands have taken, and it may be bonded to more. Me is methyl and OiPr is isopropoxo.", "surface": "hydroxylated α-Al₂O₃(0001), with 15.3 bridging OH per nm², carrying the product of O–H* + AlMe₂(OiPr) → O–AlMe(OiPr)* + CH₄. Its Al atom is bonded to one O and one OH of the face's own", "molecules": ["AlMe₂(OiPr), isopropoxodimethylaluminium (DMAI)", "H₂O, water", "CH₄, methane"], "series": [{"series": "on several surfaces: first AlMe₂(OiPr) monomer binds at X–H and loses Me as CH₄; and in this step H₂O replaces the grafted group's Me with OH, releasing CH₄", "what_changes": "the surface", "here": "hydroxylated α-Al₂O₃(0001), with 15.3 bridging OH per nm²"}, {"series": "on hydroxylated α-Al₂O₃(0001), with 15.3 bridging OH per nm²: first a precursor of Al binds at O–H and loses Me as CH₄; and in this step H₂O replaces the grafted group's Me with OH, releasing CH₄", "what_changes": "the rest of the precursor", "here": "AlMe₂(OiPr) monomer"}], "method": {"slab": "The slab was cut from the bulk crystal, with 4 Al–O₃–Al layers, of which the lowest is held. Each outer Al was replaced by three H. Its back is bare and relaxed. The cell has r²SCAN+rVV10's own lattice constants. For this record DFT relaxed all but the 35 held atoms of the slab's 169 (Al₅₀C₄H₃₀O₈₅), in a periodic cell of 12.58 by 12.58 Å at 120° (1.37 nm²) that is 25 Å high.", "dft": "Plane-wave PAW DFT in our DFT code, with a cutoff of 540 eV (around which the plane waves fade out), the Γ point alone, Gaussian smearing of 0.01 eV and a dipole correction. Each gas is one molecule in a box, at the same cutoff. Structures were converged on r²SCAN+rVV10's own forces, to 0.03 eV/Å unless a doubt says otherwise, by our optimiser, in which a learned potential only chooses the next point. Each energy is then a single point with a search for lower electronic states, magnetic ones included. The values in HSE06-D3(BJ), rev-vdW-DF2, RPBE and ωB97M-V are such single points on r²SCAN+rVV10's structures, and not those methods' own minima or saddles. RPBE has no dispersion term, so can put a state that dispersion binds, as it does a large adsorbed molecule, far too high.", "search": "Paths were searched with the potential PET-MAD (PET-MAD-S 1.6, learned from r²SCAN without spin), with D3(BJ) added. From 4 choices of reacting atoms it relaxed 208 poses with the bonds half made, tried to climb from 32 of them to saddles, and drove the bonds from 20 other starts, and found 38 paths, repeats included. The choices were of these sorts: at the grafted Al, with the molecule's hydrogen going straight to the Me; at the grafted Al, with the molecule's proton passed on by an OH bonded to two Al; at the grafted Al, with the molecule's proton passed on by an OH bonded to three Al. A second learned potential made 161 further searches for saddles and relaxed 200 poses of the adsorbed gas. The path that is given began as the second potential's proposal. 5 of the lowest paths were then tried in DFT. The record gives one that runs downhill from the gas if there is one, and otherwise the lowest, preferring those without side reactions. Each saddle has a negative curvature in DFT, and was followed down on both sides. A lower path, or another reaction altogether, may exist. Any barrier between the gas and the path's start wasn't searched for in DFT.", "zero_point_terms": "They are harmonic, from the vibrations of 14 atoms at and around the reacting bonds, with all the others held. Each is for r²SCAN+rVV10's own states, and needn't suit a method whose value is between others.", "warnings": "The optimiser's points go through the program's interface for dynamics, which can warn of a trajectory's energy whenever the search jumps to an unrelated structure. A real change of electronic state at a given structure shows against its single point, and is then listed as a doubt."}, "known_errors": ["This sort of step missed our check against measurements. Against 4 measured apparent activation energies, of silanes with silica's OH and of water with Al–CH₃, with zero-point terms added, r²SCAN+rVV10 was off by 0.27 eV on average (31% of their mean size), and too low in 2. On the same structures the error was 0.26 eV (30%) in HSE06-D3(BJ), 0.28 eV (33%) in rev-vdW-DF2, 0.48 eV (56%) in RPBE. Of 5 differences over 0.3 eV between those cases, r²SCAN+rVV10 had the right sign in 3, and was off by 0.45 eV (55%) on average. One reference was measured in supercritical CO₂, and one is our slope through two measured rates. No barrier of a metal precursor, or on a nitride, was checked. As a rough test of energies, one molecule's ligand exchanges in r²SCAN+rVV10 released this share of a whole cycle's measured heat, which includes the film's condensation: 72% for Al₂O₃.", "In 97 random steps of this kind, searched with one potential, a second search with twice the tries found a path more than 0.1 eV lower, or one with no barrier, in 16, where barriers averaged 0.9 eV. Three slower ones hadn't ended, and neither search can find a mechanism that wasn't among its routes.", "On our structures, mostly of non-metals, VASP's single points repeated 133 of r²SCAN+rVV10's barriers to 0.008 eV on average (1% of their mean size), and 159 reaction energies to 0.012 eV (1%). A finer k-mesh moved such values by under 0.01 eV on average (under 1%), and by 0.17 eV at most.", "Energies are electronic ones, extrapolated to no smearing, with no zero-point, thermal or entropy terms and no spin–orbit coupling. They hold for this slab and coverage, and the slab's size wasn't varied for this case."], "reacting_bonds": {"site_and_mechanism": "at the grafted Al, with the molecule's hydrogen going straight to the Me", "bonds_to_form": ["H171–C155", "Al154–O170"], "bonds_to_break": ["O170–H171", "Al154–C155"]}, "outcome": "One saddle was found on the path.", "values": [{"quantity": "barrier", "definition": "The energy of the saddle less that of the adsorbed complex. The path itself starts 0.33 eV above the latter, and no barrier between those two was calculated.", "eV": {"r²SCAN+rVV10": 0.72, "HSE06-D3(BJ)": 0.82, "rev-vdW-DF2": 0.78, "RPBE": 0.8, "ωB97M-V": 0.85}, "agreement": "The slab's 4 methods with dispersion span 0.13 eV, or 18% of r²SCAN+rVV10's value.", "zero_point_term_to_add_eV": {"r²SCAN+rVV10": -0.11}}, {"quantity": "saddle's energy from the gas", "definition": "The energy of the saddle less that of the reactants apart. It's negative where the saddle lies below the gas's level.", "eV": {"r²SCAN+rVV10": -0.12, "HSE06-D3(BJ)": 0.05, "rev-vdW-DF2": 0.01, "RPBE": 0.57, "ωB97M-V": 0.07}, "agreement": "The slab's 4 methods with dispersion disagree on the sign, and span 0.19 eV, or 158% of r²SCAN+rVV10's value. RPBE, without dispersion, has the opposite sign to r²SCAN+rVV10.", "zero_point_term_to_add_eV": {"r²SCAN+rVV10": 0.01}}, {"quantity": "reverse barrier", "definition": "The energy of the saddle less that of the path's end.", "eV": {"r²SCAN+rVV10": 1.69, "HSE06-D3(BJ)": 1.75, "rev-vdW-DF2": 1.7, "RPBE": 1.94, "ωB97M-V": 1.81}, "agreement": "The slab's 4 methods with dispersion span 0.12 eV, or 7% of r²SCAN+rVV10's value.", "zero_point_term_to_add_eV": {"r²SCAN+rVV10": -0.09}}, {"quantity": "adsorption energy", "definition": "The energy of the adsorbed complex less that of the reactants apart. It's negative where the gas binds, before it reacts. Only places near the reacting sites were searched.", "eV": {"r²SCAN+rVV10": -0.84, "HSE06-D3(BJ)": -0.78, "rev-vdW-DF2": -0.77, "RPBE": -0.23, "ωB97M-V": -0.78}, "agreement": "The slab's 4 methods with dispersion agree on the sign, and span 0.07 eV, or 8% of r²SCAN+rVV10's value. RPBE, without dispersion, has the same sign as r²SCAN+rVV10.", "zero_point_term_to_add_eV": {"r²SCAN+rVV10": 0.12}}, {"quantity": "reaction energy", "definition": "The energy of the products apart less that of the reactants apart. It's negative where the step releases energy. The surface after was relaxed from this path's end, and may not be in its lowest form.", "eV": {"r²SCAN+rVV10": -1.58, "HSE06-D3(BJ)": -1.44, "rev-vdW-DF2": -1.48, "RPBE": -1.45, "ωB97M-V": -1.5}, "agreement": "The slab's 4 methods with dispersion agree on the sign, and span 0.14 eV, or 9% of r²SCAN+rVV10's value. RPBE, without dispersion, has the same sign as r²SCAN+rVV10.", "zero_point_term_to_add_eV": {"r²SCAN+rVV10": 0.05}}, {"quantity": "reaction energy to the lowest product found", "definition": "The same equation's energy, to the lowest product of a separate search over sites and conformers, which a learned potential proposed and DFT relaxed. No path to that product was calculated. This case's series take this value. Its route or site, before it relaxed: with the Al set on two O of the face's, in a search over the places beside its anchor. In it O113 is bonded to H171, Al109, Al99 and Al154; O114 is bonded to H135, Al110 and Al100; Al154 is bonded to O121, O170, O162, O132 and O113; O170 is bonded to H172 and Al154; H171 is bonded to O113.", "eV": {"r²SCAN+rVV10": -1.8, "HSE06-D3(BJ)": -1.63, "rev-vdW-DF2": -1.66, "RPBE": -1.45, "ωB97M-V": -1.72}, "agreement": "The slab's 4 methods with dispersion agree on the sign, and span 0.17 eV, or 9% of r²SCAN+rVV10's value. RPBE, without dispersion, has the same sign as r²SCAN+rVV10."}, {"quantity": "reaction energy before anything leaves", "definition": "The energy of the path's end less that of the reactants apart.", "eV": {"r²SCAN+rVV10": -1.81, "HSE06-D3(BJ)": -1.7, "rev-vdW-DF2": -1.69, "RPBE": -1.37, "ωB97M-V": -1.75}, "agreement": "The slab's 4 methods with dispersion agree on the sign, and span 0.12 eV, or 7% of r²SCAN+rVV10's value. RPBE, without dispersion, has the same sign as r²SCAN+rVV10.", "zero_point_term_to_add_eV": {"r²SCAN+rVV10": 0.1}}, {"quantity": "desorption energy of what leaves", "definition": "The energy of the products apart less that of the path's end. It includes the surface's relaxation afterwards, and no barrier to it was searched for.", "eV": {"r²SCAN+rVV10": 0.24, "HSE06-D3(BJ)": 0.26, "rev-vdW-DF2": 0.21, "RPBE": -0.09, "ωB97M-V": 0.24}, "agreement": "The slab's 4 methods with dispersion agree on the sign, and span 0.05 eV, or 21% of r²SCAN+rVV10's value. RPBE, without dispersion, has the opposite sign to r²SCAN+rVV10.", "zero_point_term_to_add_eV": {"r²SCAN+rVV10": -0.05}}], "rate_constants": {"about": "log₁₀ of rates in s⁻¹ over one saddle at one site, by harmonic transition-state theory. Each takes its method's energies, and r²SCAN+rVV10's quantum vibrations of the atoms that the zero-point terms cover, with those under 50 cm⁻¹ raised to that. The spread is that of the methods with dispersion. It isn't the whole error, since tunnelling, other paths, anharmonic motion and the other atoms' entropy are left out. None is given where a barrier is too low for the theory, or from a molecule that the method binds by under 3kT. They haven't been checked against measurements, and aren't rates of growth or etching.", "tables": [{"of": "From the gas over the saddle. It's for a free site and an ideal gas at 1 Torr, and holds while adsorbed molecules mostly desorb again. None is given where they would mostly fill the site.", "rates": [{"celsius": 100, "log10_per_second": {"r²SCAN+rVV10": 3.6, "HSE06-D3(BJ)": 1.3, "rev-vdW-DF2": 1.7, "RPBE": -5.8, "ωB97M-V": 1.0}, "spread_in_decades": 2.6}, {"celsius": 200, "log10_per_second": {"r²SCAN+rVV10": 3.1, "HSE06-D3(BJ)": 1.4, "rev-vdW-DF2": 1.7, "RPBE": -4.3, "ωB97M-V": 1.1}, "spread_in_decades": 2.0}, {"celsius": 300, "log10_per_second": {"r²SCAN+rVV10": 2.9, "HSE06-D3(BJ)": 1.4, "rev-vdW-DF2": 1.7, "RPBE": -3.2, "ωB97M-V": 1.2}, "spread_in_decades": 1.7}, {"celsius": 400, "log10_per_second": {"r²SCAN+rVV10": 2.7, "HSE06-D3(BJ)": 1.5, "rev-vdW-DF2": 1.7, "RPBE": -2.5, "ωB97M-V": 1.3}, "spread_in_decades": 1.4}]}, {"of": "From the adsorbed complex over the saddle. The molecule can desorb instead, so this doesn't rank gases by how readily they react.", "rates": [{"celsius": 100, "log10_per_second": {"r²SCAN+rVV10": 4.1, "HSE06-D3(BJ)": 2.6, "rev-vdW-DF2": 3.2, "RPBE": 2.9, "ωB97M-V": 2.3}, "spread_in_decades": 1.8}, {"celsius": 200, "log10_per_second": {"r²SCAN+rVV10": 5.8, "HSE06-D3(BJ)": 4.7, "rev-vdW-DF2": 5.1, "RPBE": null, "ωB97M-V": 4.4}, "spread_in_decades": 1.4}, {"celsius": 300, "log10_per_second": {"r²SCAN+rVV10": 7.0, "HSE06-D3(BJ)": 6.0, "rev-vdW-DF2": 6.4, "RPBE": null, "ωB97M-V": 5.8}, "spread_in_decades": 1.2}, {"celsius": 400, "log10_per_second": {"r²SCAN+rVV10": 7.8, "HSE06-D3(BJ)": 7.0, "rev-vdW-DF2": 7.3, "RPBE": null, "ωB97M-V": 6.8}, "spread_in_decades": 1.0}]}, {"of": "Backwards from the path's end over the saddle. The molecule can desorb instead, so this doesn't rank gases by how readily they react.", "rates": [{"celsius": 100, "log10_per_second": {"r²SCAN+rVV10": -10.3, "HSE06-D3(BJ)": -11.0, "rev-vdW-DF2": -10.4, "RPBE": null, "ωB97M-V": -11.9}, "spread_in_decades": 1.6}, {"celsius": 200, "log10_per_second": {"r²SCAN+rVV10": -5.8, "HSE06-D3(BJ)": -6.4, "rev-vdW-DF2": -5.9, "RPBE": null, "ωB97M-V": -7.1}, "spread_in_decades": 1.3}, {"celsius": 300, "log10_per_second": {"r²SCAN+rVV10": -2.9, "HSE06-D3(BJ)": -3.3, "rev-vdW-DF2": -2.9, "RPBE": null, "ωB97M-V": -3.9}, "spread_in_decades": 1.0}, {"celsius": 400, "log10_per_second": {"r²SCAN+rVV10": -0.8, "HSE06-D3(BJ)": -1.2, "rev-vdW-DF2": null, "RPBE": null, "ωB97M-V": -1.7}}]}]}, "states": {"about": "All of these are r²SCAN+rVV10's, unless a key names another method. An atom's number is its place in the cell, and a bonded neighbour is any atom within about 1.3 times the sum of the covalent radii, which at a saddle can be a mere contact. Energies count from the surface before the step, with any arriving gas far away. An imaginary wavenumber is from DFT's curvature along a direction that the optimiser's model gave, so its size is a lower limit. Stiff vibrations are the harmonic ones above 1300 cm⁻¹, of the atoms around the reacting bonds alone. A slab's gap and edges are those of the whole thin slab at its k-points, surface states and underside included, so they aren't the material's own. Where a molecule has no bound empty level, its LUMO is a state of its box. The dipole is the whole cell's, and is positive where its positive end is on top.", "in_order": [{"state": "the surface before the step", "is": "a minimum", "lengths_Å": {"Al154–C155": 1.97}, "stiff_vibrations_per_cm": [1447, 1455, 2992, 3051, 3080, 3388, 3550], "bonded_neighbours_Å": {"Al154": "O121 1.77, O162 1.80, O114 1.90, O128 2.31, C155 1.97", "C155": "H156 1.09, H158 1.10, H157 1.10, Al154 1.97"}, "bader_charges_e": {"Al154": 2.53, "C155": -0.67}, "gap_eV": {"r²SCAN+rVV10": 4.88, "HSE06-D3(BJ)": 5.53}, "band_edges_from_the_vacuum_eV": {"r²SCAN+rVV10": {"highest_filled": -5.76, "lowest_empty": -0.88}, "HSE06-D3(BJ)": {"highest_filled": -6.45, "lowest_empty": -0.92}}, "dipole_e_Å": 0.45}, {"state": "the arriving gas", "is": "a molecule of H₂O", "lengths_Å": {"O170–H171": 0.96}, "stiff_vibrations_per_cm": [1642, 3811, 3913], "bonded_neighbours_Å": {"O170": "H171 0.96, H172 0.96", "H171": "O170 0.96"}, "bader_charges_e": {"O170": -1.13, "H171": 0.57}, "homo_lumo_gap_eV": {"r²SCAN+rVV10": 7.22, "HSE06-D3(BJ)": 7.97}}, {"state": "the adsorbed complex", "is": "a minimum off the path, the lowest that was found with the gas whole, which may lie at another site", "energy_eV": -0.84, "lengths_Å": {"O170–H171": 0.98, "O170–H141": 1.84, "H171–O162": 1.87}, "bonded_neighbours_Å": {"H141": "O122 0.98", "O162": "C160 1.42, Al154 1.83", "O170": "H172 0.98, H171 0.98", "H171": "O170 0.98"}, "bader_charges_e": {"H141": 0.61, "O162": -1.37, "O170": -1.24, "H171": 0.61, "sum over the atoms from the gas": -0.03}, "gap_eV": {"r²SCAN+rVV10": 5.03, "HSE06-D3(BJ)": 5.7}, "dipole_e_Å": 0.29}, {"state": "the path's start", "is": "a minimum", "energy_eV": -0.51, "lengths_Å": {"H171–C155": 2.57, "Al154–O170": 2.25, "O170–H171": 0.96, "Al154–C155": 2.01}}, {"state": "the saddle", "is": "a saddle", "energy_eV": -0.12, "lengths_Å": {"H171–C155": 1.51, "Al154–O170": 2.0, "O170–H171": 1.15, "Al154–C155": 2.21}, "angles_deg": {"O170–H171–C155": 160, "Al154–C155–H171": 57, "H171–O170–Al154": 67, "C155–Al154–O170": 77}, "imaginary_wavenumber_per_cm": 874, "bonded_neighbours_Å": {"Al154": "O121 1.80, O162 1.81, O114 1.93, O170 2.00, O128 2.05, H171 1.86, C155 2.21", "C155": "H156 1.09, H157 1.10, H158 1.10, Al154 2.21", "O170": "H172 0.96, H171 1.15, Al154 2.00", "H171": "O170 1.15, Al154 1.86"}, "bader_charges_e": {"Al154": 2.58, "C155": -0.57, "O170": -1.28, "H171": 0.49}, "gap_eV": {"r²SCAN+rVV10": 4.77, "HSE06-D3(BJ)": 5.39}, "dipole_e_Å": 0.58}, {"state": "the path's end", "is": "a minimum", "energy_eV": -1.81, "lengths_Å": {"H171–C155": 1.09, "Al154–O170": 1.74, "O170–H171": 2.5, "Al154–C155": 4.41}, "bonded_neighbours_Å": {"Al154": "O170 1.74, O121 1.77, O162 1.81, O114 1.90, O128 2.12", "C155": "H156 1.09, H158 1.09, H171 1.09, H157 1.09", "O170": "H172 0.96, Al154 1.74", "H171": "C155 1.09"}, "bader_charges_e": {"Al154": 2.59, "C155": -0.04, "O170": -1.41, "H171": 0.04}, "gap_eV": {"r²SCAN+rVV10": 4.97, "HSE06-D3(BJ)": 5.72}, "dipole_e_Å": 0.53}, {"state": "the surface after the step", "is": "a minimum", "lengths_Å": {"Al154–O170": 1.74}, "stiff_vibrations_per_cm": [3436, 3520, 3884], "bonded_neighbours_Å": {"Al154": "O170 1.74, O121 1.77, O162 1.81, O114 1.90, O128 2.12", "O170": "H172 0.96, Al154 1.74"}, "bader_charges_e": {"Al154": 2.59, "O170": -1.42}, "gap_eV": {"r²SCAN+rVV10": 4.96, "HSE06-D3(BJ)": 5.72}, "band_edges_from_the_vacuum_eV": {"r²SCAN+rVV10": {"highest_filled": -5.72, "lowest_empty": -0.76}, "HSE06-D3(BJ)": {"highest_filled": -6.52, "lowest_empty": -0.81}}, "dipole_e_Å": 0.52}, {"state": "the leaving gas", "is": "a molecule of CH₄", "lengths_Å": {"H171–C155": 1.09}, "bonded_neighbours_Å": {"C155": "H158 1.09, H171 1.09, H157 1.09, H156 1.09", "H171": "C155 1.09"}, "bader_charges_e": {"C155": 0.02, "H171": 0.0}, "homo_lumo_gap_eV": {"r²SCAN+rVV10": 9.74, "HSE06-D3(BJ)": 10.18}}]}, "structures": {"about": "Positions in Å of the reacting groups and the atoms that hold them, with the vacuum along +z. The slab is periodic in its plane, so two bonded atoms may be printed a cell apart. The minima and saddles are r²SCAN+rVV10's.", "the path's start": "O114 1.57 6.67 12.63; O121 0.67 4.33 12.58; O128 3.12 4.72 12.66; Al154 1.55 5.10 13.93; C155 2.07 3.74 15.31; H156 1.91 4.00 16.36; H157 3.13 3.46 15.22; H158 1.50 2.81 15.15; O162 0.27 6.15 14.78; O170 2.89 6.56 15.01; H171 3.03 6.06 15.83; H172 2.06 7.04 15.15", "the saddle": "O114 1.54 6.70 12.62; O121 0.69 4.35 12.59; O128 3.11 4.72 12.66; Al154 1.56 5.24 13.89; C155 2.10 3.66 15.34; H156 1.75 3.62 16.38; H157 3.06 3.13 15.29; H158 1.39 3.05 14.76; O162 0.19 6.01 14.79; O170 2.96 6.11 15.00; H171 2.69 5.04 15.36; H172 2.50 6.73 15.57", "the path's end": "O114 1.57 6.72 12.72; O121 0.68 4.34 12.58; O128 3.09 4.73 12.60; Al154 1.47 5.23 13.88; C155 1.65 1.21 15.69; H156 1.32 1.02 16.71; H157 2.44 0.50 15.44; H158 0.80 1.10 15.02; O162 0.10 6.01 14.77; O170 2.50 4.65 15.16; H171 2.03 2.23 15.62; H172 2.21 4.84 16.06"}, "run_times": ["search for the lowest product with the learned potential PET-MAD and D3(BJ), 2 runs (172 to 174 atoms): 634 to 775 s each on 16 vCPUs (AMD EPYC).", "first guesses at the step's saddles with the learned potential PET-MAD and D3(BJ), 2 runs (172 to 174 atoms): 578 to 635 s each on 16 vCPUs (AMD EPYC).", "relaxations with a learned potential, and not DFT, 3 runs (167 to 172 atoms): 50 to 59 s each on one shared H100.", "checks of the proposed structures with the learned potential PET-MAD and D3(BJ), 3 runs (172 to 174 atoms): 50 to 394 s each on 8 vCPUs (AMD EPYC, Intel Xeon).", "r²SCAN+rVV10 relaxation in our DFT code, with the learned potential PET-MAD choosing the steps, 19 runs (154 to 172 atoms): 34 to 139 s each on 16 vCPUs (AMD EPYC, Intel Xeon).", "r²SCAN+rVV10 single point in our DFT code, with a search for lower electronic states, 22 runs (154 to 172 atoms): 43 to 159 s each on 16 vCPUs (AMD EPYC, Intel Xeon).", "r²SCAN+rVV10 relaxation of a molecule in our DFT code, with the learned potential PET-MAD choosing the steps, 4 runs (3 to 20 atoms): 12 to 46 s each on 8 vCPUs (AMD EPYC).", "r²SCAN+rVV10 single point of a molecule in our DFT code, with a search for lower electronic states, 4 runs (3 to 20 atoms): 15 to 35 s each on 8 vCPUs (AMD EPYC).", "relaxations with the learned potential PET-MAD and D3(BJ), 2 runs (167 to 169 atoms): 256 to 365 s each on 16 vCPUs (AMD EPYC, Intel Xeon).", "search for the step's paths with the learned potential PET-MAD and D3(BJ) (172 atoms): 9,509 s on 16 vCPUs (AMD EPYC).", "searches for saddles and their ends with a learned potential, and not DFT, 3 runs (172 atoms): 27 to 614 s each on one shared H100.", "turning groups about their bonds, with no energies: 4 s on 4 vCPUs (AMD EPYC).", "r²SCAN+rVV10 search for saddles and their ends in our DFT code, with the learned potential PET-MAD choosing the steps (172 atoms): 780 s on 16 vCPUs (AMD EPYC).", "rev-vdW-DF2 single point in our DFT code, with a search for lower electronic states, 2 runs (167 to 169 atoms): 49 to 112 s each on 16 vCPUs (AMD EPYC, Intel Xeon).", "RPBE single point in our DFT code, with a search for lower electronic states, 2 runs (167 to 169 atoms): 26 to 32 s each on 16 vCPUs (AMD EPYC).", "HSE06-D3(BJ) single point in our DFT code, with a search for lower electronic states (167 atoms): 17 s on one H100.", "ωB97M-V single point in our DFT code, with a search for lower electronic states (167 atoms): 28 s on one H100.", "rev-vdW-DF2 single point of a molecule in our DFT code, with a search for lower electronic states, 2 runs (3 to 5 atoms): 11 to 15 s each on 8 vCPUs (AMD EPYC).", "RPBE single point of a molecule in our DFT code, with a search for lower electronic states, 2 runs (3 to 5 atoms): 6 to 9 s each on 8 vCPUs (AMD EPYC).", "HSE06-D3(BJ) single point of a molecule in our DFT code, with a search for lower electronic states, 2 runs (3 to 5 atoms): 12 to 20 s each on 8 vCPUs (AMD EPYC).", "ωB97M-V single point of a molecule in our DFT code, with a search for lower electronic states, 2 runs (3 to 5 atoms): 34 to 36 s each on 8 vCPUs (AMD EPYC).", "HSE06-D3(BJ) single point in our DFT code, with a search for lower electronic states (169 atoms): 17 s on one H200.", "ωB97M-V single point in our DFT code, with a search for lower electronic states (169 atoms): 23 s on one H200.", "rev-vdW-DF2 single points on 4 structures in our DFT code, with a search for lower electronic states (172 atoms): 233 s on 16 vCPUs (AMD EPYC).", "RPBE single points on 4 structures in our DFT code, with a search for lower electronic states (172 atoms): 122 s on 16 vCPUs (AMD EPYC).", "HSE06-D3(BJ) single points on 4 structures in our DFT code, with a search for lower electronic states (172 atoms): 61 s on one H200.", "ωB97M-V single points on 4 structures in our DFT code, with a search for lower electronic states (172 atoms): 83 s on one H200.", "r²SCAN+rVV10 force constants by finite differences in our DFT code, 5 runs (167 to 172 atoms): 466 to 868 s each on 16 vCPUs (AMD EPYC).", "r²SCAN+rVV10 force constants by finite differences in our DFT code, 2 runs (3 to 5 atoms): 35 to 80 s each on 8 vCPUs (AMD EPYC, Intel Xeon)."]}